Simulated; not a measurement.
{"formula": "Y6Ag2In", "space_group": "Immm", "property": "plasma frequency and Fermi velocity", "method": {"name": "r²SCAN", "program": "The DFT code and BoltzTraP2 26.3.1", "known_error": "In our tests on 28 metals, its plasma frequencies missed the measured ones by 13% in the median and were mostly too high, most of all in the magnets Fe and FeSn, at 1.7 and 2.6 times the measured."}, "notes": ["BoltzTraP2 interpolated the bands from 216 irreducible k-points. The sums over the Fermi surface are at 300 K, without spin–orbit coupling. The plasma frequency is Drude's, unscreened. All electrons are taken to have one mean free path λ, which isn't calculated. Correlations that make electrons heavier are left out."], "structure": {"cell": {"a": 9.978, "b": 9.802, "c": 10.432}, "sites": [["Y", "8l", 0, 0.2085, 0.1759], ["Y", "8m", 0.3023, 0, 0.2386], ["Y", "8n", 0.3164, 0.2794, 0], ["Ag", "4e", 0.1485, 0, 0], ["Ag", "4i", 0, 0, 0.3703], ["In", "2b", 0, 0.5, 0.5], ["In", "2d", 0.5, 0, 0.5]], "relaxed_in": "r²SCAN", "starting_structure": "a calculated one from the Alexandria database"}, "values": {"plasma_frequency_eV": 1.46, "rms_fermi_velocity_1e5_m_per_s": 1.6, "resistivity_times_mean_free_path_1e-16_ohm_m2": 40.9, "lowest_plasma_frequency_eV": 1.31, "highest_plasma_frequency_eV": 1.67, "resistivity_times_mean_free_path_along_best_axis_1e-16_ohm_m2": 31.5, "resistivity_times_mean_free_path_along_worst_axis_1e-16_ohm_m2": 49.8}, "ground_state": {"method": "r²SCAN", "program": "dft", "energy_above_hull_meV_per_atom": 37, "magnetic_order": "none"}, "notes_on_the_results": {"notes": ["The plasma frequency is 1.67 eV along b, 1.37 along a and 1.31 along c, with a root mean square of 1.46. On their own k-mesh, these sums have 0.90 states per eV and atom at the Fermi level.", "The resistivity times λ is 31.5 × 10⁻¹⁶ Ω m² along b, 46.2 along a and 49.8 along c, with a harmonic mean of 40.9."]}, "run_times": {"this_property": ["r²SCAN single point with band energies, 5 runs (18 atoms, 96 k-points): from 14 s (bands at 38 k-points) to 62 s (bands at 320 k-points) on 16 vCPUs (AMD EPYC), summing to 2.9 min.", "BoltzTraP2, band interpolation and Boltzmann transport, 3 runs (18 atoms, 12 bands): from 3 s (38 irreducible k-points) to 3 s (216 irreducible k-points) on 4 vCPUs (AMD EPYC), summing to 9 s.", "Together these used 48 vCPU-minutes."]}}